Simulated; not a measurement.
{"formula": "SrIrPd2Ga4", "space_group": "R-3m", "property": "plasma frequency and Fermi velocity", "method": {"name": "r²SCAN", "program": "The DFT code and BoltzTraP2 26.3.1", "known_error": "In our tests on 28 metals, its plasma frequencies missed the measured ones by 13% in the median and were mostly too high, most of all in the magnets Fe and FeSn, at 1.7 and 2.6 times the measured."}, "notes": ["BoltzTraP2 interpolated the bands from 169 irreducible k-points. The sums over the Fermi surface are at 300 K, without spin–orbit coupling. The plasma frequency is Drude's, unscreened. All electrons are taken to have one mean free path λ, which isn't calculated. Correlations that make electrons heavier are left out."], "structure": {"cell": {"a": 4.25, "c": 28.352}, "sites": [["Sr", "3a", 0, 0, 0], ["Ir", "3b", 0, 0, 0.5], ["Pd", "6c", 0, 0, 0.2304], ["Ga", "6c", 0, 0, 0.1355], ["Ga", "6c", 0, 0, 0.4072]], "relaxed_in": "r²SCAN", "starting_structure": "a calculated one from the Alexandria database"}, "values": {"plasma_frequency_eV": 4.6, "rms_fermi_velocity_1e5_m_per_s": 5.6, "resistivity_times_mean_free_path_1e-16_ohm_m2": 14.9, "lowest_plasma_frequency_eV": 2.71, "highest_plasma_frequency_eV": 5.3, "resistivity_times_mean_free_path_along_best_axis_1e-16_ohm_m2": 12.0, "resistivity_times_mean_free_path_along_worst_axis_1e-16_ohm_m2": 29.5}, "ground_state": {"method": "r²SCAN", "program": "dft", "energy_above_hull_meV_per_atom": 100, "magnetic_order": "none"}, "notes_on_the_results": {"notes": ["The plasma frequency is 5.30 eV in the ab plane and 2.71 along c, with a root mean square of 4.60. On their own k-mesh, these sums have 0.48 states per eV and atom at the Fermi level.", "The resistivity times λ is 12.0 × 10⁻¹⁶ Ω m² in the ab plane and 29.5 along c, with a harmonic mean of 14.9."]}, "run_times": {"this_property": ["r²SCAN single point with band energies (8 atoms, 392 k-points, bands at 66 k-points): 18 s on 4 vCPUs (AMD EPYC).", "r²SCAN single point with band energies, 2 runs (8 atoms, 392 k-points): 11 s (bands at 169 k-points) and 16 s (bands at 320 k-points) on 16 vCPUs (AMD EPYC).", "BoltzTraP2, band interpolation and Boltzmann transport, 2 runs (8 atoms, 5 bands): 6 s (169 irreducible k-points) and 7 s (66 irreducible k-points) on 4 vCPUs (AMD EPYC).", "Together these used 9.3 vCPU-minutes."]}}